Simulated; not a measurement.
{"property": "capture of carriers at a defect's level", "host": "α-quartz SiO₂", "formula": "SiO2", "space_group": "P3_221", "defect": "P on a site of Si next to a vacancy of O", "symbol": "P_Si–v_O", "level": "(+3/+2)", "method": "Every value is calculated by DFT, and not measured, in our plane-wave PAW DFT code. Each is under its method's name: the screened hybrid HSE06; DD-r²SCAN, which is r²SCAN with a share of 1/ε∞ = 0.417 of unscreened exact exchange; the middle-range hybrid HISS; or plain r²SCAN, whose gap is too narrow. The cell has 144 sites, on r²SCAN's lattice, with one mean-value k-point and smooth cutoffs centred on 510 eV (HSE06 and HISS) and 540 eV (DD-r²SCAN and r²SCAN). Each charge's start came from a search of many sites, shapes and spins in r²SCAN and HSE06, on an earlier build. HSE06 relaxed those starts. To find two states that a downhill path joins, one charge's structure is then given the other charge and relaxed. Each method relaxed both states at those spins, and followed each along the line through the minima, with closed shells kept unpolarised. Lower electronic states were searched for at both minima's structures, and not at the other points. The points take a looser SCF tolerance than the default, which moved a test's energy by under 0.2 meV. Where the carrier leaves its orbital on the defect, the difference of the two curves is extended as a straight line. Levels have Kumagai and Oba's correction (Phys. Rev. B 89, 195205), and count from that method's own band edges. The ions beyond the cell are added, as a second vibration that a point charge displaces, to the relaxation energies, Huang–Rhys factors, light, barriers and cross-sections. Cross-sections follow Alkauskas, Yan and Van de Walle (Phys. Rev. B 90, 075202), on each method's anharmonic curves. All take HSE06's electron–phonon coupling with the bands within 26 meV of the edge, uncorrected for the cell's charge, and a point charge's Sommerfeld factor at HSE06's harmonic mean mass. That analysis is by our own code. There is no spin–orbit coupling, dispersion term, vibrational entropy or narrowing of the gap by vibrations.", "lab_check": {"result": "This kind missed most of the marks that were set before it was compared with measurements. Only its levels passed. The figures are HSE06's, mostly for Si, Ge and GaN, and no gate oxide or silicon nitride was checked.", "levels": "Passed in HSE06 and DD-r²SCAN, and missed in the other two. 55 of 57 were found, and missed by 0.13 eV on average (10% of the gap), and by up to 0.67. DD-r²SCAN's missed by 0.13, HISS's by 0.18 and r²SCAN's by 0.28. Differences within a host missed by 0.14 eV, which is 90% of their mean size, though those over 0.2 eV had the right sign in 93% of pairs. The only three in oxides (Ga₂O₃ and ZnO) were all about 0.4 eV too shallow (34 to 71% of their depth). HSE06's gaps of GaN and AlN are 8% too narrow, and the other hybrids' 5 to 16% too wide. Oxides' gaps may be further off.", "relaxation_energies": "Missed. 20 were too large by 0.17 eV on average (53% of the measured mean), as an offset and not a factor, and the other hybrids' were larger still. In GaN about 0.07 eV of that comes from how the measured ones are defined. Changes within a host were good to 28%, and those over 0.1 eV had the right sign in 96% of pairs. Ten phonon energies were 37% too low, largely as they leave out the ions beyond the cell.", "light": "Missed. All 16 energies were too low, by 0.45 eV on average (17%; DD-r²SCAN's missed by 12% and HISS's by 11%) and by up to 1.3 in ZnO, though changes over 0.2 eV within a host all had the right sign. Ten widths in GaN were within 11% on average, but their order was unreliable.", "cross_sections": "Missed badly. 30 of 44 got a value. The 16 that release under three times their relaxation energy were off by a median factor of 10, and by up to 10⁵. The other 14 were off by a median factor of about 6,000, and by up to 10¹⁰ or more, nearly all too low, as were all 7 at attractive centres.", "barriers": "Missed. The cross-sections' own had a value for only 11, which missed by 0.02 eV on average, or as much as their size. Of the 16 classical barriers on the curves, 8 were under 0.1 eV, and the rest were 0.12 to 2.3 eV. So a high barrier or a small cross-section here doesn't show that the real capture is slow."}, "known_error": "A random sample, of 69 levels of 25 defects, was repeated in HSE06 in a cell about twice as large, at one k-point. In gaps over 2 eV the levels moved by 0.3% of the gap on average, the relaxation energies by 1.5% of their mean and the barriers by 5% of theirs. In narrower gaps those were 1.3%, 7% and 27%, the last mostly in a few cases. Cross-sections typically moved under twofold, but at worst by over 10⁵ (in Ge). By the later, fuller set of those repeats, about one in nine distances between the minima, and one in seven Huang–Rhys factors, moved by 10% or more. Searching 26 crossings in all coordinates changed their barriers by about 20% of their mean, and lowered 5 by over 0.1 eV. In a small cell, VASP's HSE06 repeated 172 sums of the two relaxation energies to 0.3% of their mean in the wider gaps, and to 0.5% in the narrower. In one more it ended in another electronic state, and was 55% higher. A barrier that rests on an extended curve is rough. Searching 61 defects again, with three times the random moves, found a lower state at 7 of their 183 stable charges (4%).", "definitions": "Q is the mass-weighted distance along the straight line from the higher charge's minimum (x = 0) to the lower's (x = 1). A charge's relaxation energy is its energy at the other's structure above its own minimum. Its phonon energy is from the cell's curvature along Q about that minimum, and its Huang–Rhys factor counts the phonons in its relaxation. A barrier on the curves is the least classical energy at which the two states meet, with the carrier at its band's edge. Tunnelling or a crossing off the line can make a real activation energy far lower, and a repulsive centre's field adds to it. Marcus's is (released − λ)²/4λ, for the mean relaxation energy λ, where the two are within twofold. A capture is inverted if it releases more than the final charge's relaxation energy. Light's energies are vertical ones, between the level and that band's edge. They're given where they lie in the gap and both charges keep the carrier on the defect, and don't show that it glows. A width is at half height, for a Gaussian. It takes one vibration along the line for all those in the cell, and so is narrower than they would give wherever soft and stiff ones both take part. A cross-section is for direct capture by many phonons alone, into one final structure, and is the coefficient over √(3kT/m), with the density-of-states mass. It leaves out capture through excited or hydrogen-like states, other vibrations, Auger capture and light, so a real one can be far larger. The carrier is taken to be in its band, though many oxides trap holes by themselves. A host's atom between the sites, with an empty site beside it, has sometimes just swung aside by about 1 Å, with its bonds whole. A small v is a vacancy.", "notes_with_values_in_HSE06_unless_they_name_another_method": ["Some of these results are doubtful; see the notes after them."], "band_gap_eV": {"HSE06": 7.82, "DD-r²SCAN": 10.58, "HISS": 8.97, "r²SCAN": 6.61}, "level_above_valence_band_eV": {"HSE06": 0.36, "DD-r²SCAN": 1.81, "HISS": 0.96, "r²SCAN": -0.55}, "distance_between_the_minima_u½Å": {"HSE06": 4.05, "DD-r²SCAN": 4.57, "HISS": 4.31, "r²SCAN": 4.11}, "longest_move_of_an_atom_Å": {"HSE06": 0.56, "DD-r²SCAN": 0.59, "HISS": 0.57, "r²SCAN": 0.57}, "part_of_each_relaxation_energy_from_ions_beyond_the_cell_eV": 0.33, "states": [{"charge": 3, "net_spin_μB": 0, "structure_in_HSE06": "One Si lies between the sites, with 4 O at 1.58 to 1.81 Å. One P lies 0.73 Å from a 4-fold site of Si, with 3 O at 1.45 to 1.48 Å. A 2-fold site of O is empty, 2.99 Å from the Si and 2.33 Å from the P. A 4-fold site of Si is empty, 1.38 Å from the Si and 3.72 Å from the P. The two empty sites are 1.62 Å apart. Those two atoms are 5.04 Å apart.", "relaxation_is_a_rough_one_from_an_extended_curve_in": "HSE06", "relaxation_energy_eV": {"HSE06": 2.37, "DD-r²SCAN": 2.66, "HISS": 2.58, "r²SCAN": 1.6}, "phonon_energy_meV": {"HSE06": 34, "DD-r²SCAN": 32, "HISS": 33, "r²SCAN": 32}, "Huang_Rhys_factor": {"HSE06": 63.0, "DD-r²SCAN": 75.0, "HISS": 70.0, "r²SCAN": 42.0}}, {"charge": 2, "net_spin_μB": 1, "structure_in_HSE06": "One Si lies between the sites, with 4 O at 1.58 to 1.81 Å. One P lies on a 4-fold site of Si, with 3 O at 1.52 to 1.53 Å. A 2-fold site of O is empty, 3.02 Å from the Si and 1.78 Å from the P. A 4-fold site of Si is empty, 1.41 Å from the Si and 3.21 Å from the P. The two empty sites are 1.62 Å apart. Those two atoms are 4.59 Å apart.", "relaxation_energy_eV": {"HSE06": 3.33, "DD-r²SCAN": 3.51, "HISS": 3.57, "r²SCAN": 3.17}, "phonon_energy_meV": {"HSE06": 47, "DD-r²SCAN": 44, "HISS": 46, "r²SCAN": 46}, "Huang_Rhys_factor": {"HSE06": 66.0, "DD-r²SCAN": 75.0, "HISS": 73.0, "r²SCAN": 64.0}}], "electron_capture": {"reaction": "P_Si–v_O(+3) + e⁻ → P_Si–v_O(+2)", "centre": "attractive", "energy_released_eV": {"HSE06": 7.46, "DD-r²SCAN": 8.77, "HISS": 8.02, "r²SCAN": 7.16}, "barrier_rests_on_an_extended_curve_in": "HSE06, DD-r²SCAN, HISS and r²SCAN", "Marcus's_barrier_eV": {"HSE06": 1.86, "DD-r²SCAN": "over 2.5", "HISS": 1.99, "r²SCAN": 2.4}, "emitted_light_eV": {"HSE06": 4.13, "DD-r²SCAN": 5.27, "HISS": 4.45, "r²SCAN": 3.99}, "no_cross_section": "No usable electron–phonon coupling was obtained."}, "hole_capture": {"reaction": "P_Si–v_O(+2) + h⁺ → P_Si–v_O(+3)", "centre": "repulsive", "energy_released_eV": {"HSE06": 0.36, "DD-r²SCAN": 1.81, "HISS": 0.96, "r²SCAN": -0.55}, "Marcus's_barrier_eV": {"HSE06": 0.54, "DD-r²SCAN": 0.13, "HISS": 0.36, "r²SCAN": 0.9}, "absorbed_light_that_frees_the_carrier_eV": {"HSE06": 3.69, "DD-r²SCAN": 5.31, "HISS": 4.53, "r²SCAN": 2.61}, "no_cross_section": "No usable electron–phonon coupling was obtained."}, "agreement_between_methods": {"the_level_lies": {"in the gap's lower half": "HSE06, DD-r²SCAN and HISS", "outside the gap": "r²SCAN"}, "the_lower_barrier_on_the_curves_is": {"the hole's": "HSE06, DD-r²SCAN and HISS", "the electron's": "r²SCAN"}, "the_electron's_capture_is": {"inverted": "HSE06, DD-r²SCAN, HISS and r²SCAN"}, "the_hole's_capture_is": {"not inverted": "HSE06, DD-r²SCAN, HISS and r²SCAN"}, "range_of_λ_among_the_hybrids_as_percent_of_its_mean": 8}, "atoms_in_HSE06": {"orbital_that_takes_the_carrier": "By Löwdin's projections at x = 0.4 and one k-point, which can make like atoms differ, it has 59% on P1 (mostly p), 12% on O1 (mostly p), 10% on O3 (mostly p) and 9% on O2 (mostly p), and 1% on the half of the atoms that is furthest from the defect.", "bonds_and_near_distances_that_change_most_Å_from_+3_to_+2": ["Si1–P1 5.035 → 4.586", "Si3–O2 1.792 → 1.683", "Si2–O3 1.791 → 1.689", "Si4–O1 1.771 → 1.681", "O1–P1 1.453 → 1.530", "O2–P1 1.463 → 1.521", "O3–P1 1.475 → 1.531"], "shortest_distances_between_a_vacancy's_neighbours_Å": ["Si–P 5.04 → 4.59 (3.06 in the perfect crystal)"], "columns": "atom | place at x = 0, in Å from the defect's middle | move to x = 1, in Å | moments at x = 0 and 1, in μB | Bader charges likewise", "nearest_atoms": ["Si1 | -1.26 1.29 -1.47 | 0.00 0.01 -0.02 | 0.00 0.01 | 3.33 3.33", "P1 | 1.14 -2.01 1.48 | -0.07 0.52 -0.18 | 0.00 0.62 | 3.79 3.11", "O2 | 2.41 -1.57 2.05 | 0.03 0.18 -0.09 | 0.00 0.09 | -1.55 -1.61", "O4 | -1.62 1.91 -0.07 | 0.01 0.01 -0.02 | 0.00 0.00 | -1.67 -1.67", "O5 | -1.63 -0.25 -1.55 | -0.01 0.01 -0.02 | 0.00 0.00 | -1.66 -1.67", "O6 | 0.26 1.49 -1.91 | 0.00 0.00 -0.03 | 0.00 0.00 | -1.66 -1.66", "O7 | -2.19 2.25 -2.69 | 0.00 0.02 -0.02 | 0.00 0.00 | -1.70 -1.70", "Si2 | 2.17 -3.71 -0.68 | -0.06 0.09 0.10 | 0.00 0.01 | 3.34 3.35", "Si3 | 3.70 -1.85 3.27 | -0.13 0.06 -0.13 | 0.00 0.01 | 3.34 3.35", "Si4 | -1.62 -1.57 3.09 | 0.14 -0.05 -0.04 | 0.00 0.01 | 3.35 3.35"]}, "curves_in_HSE06": {"columns": "x | Q in u½Å | the cell's energy in eV above its own minimum, of P_Si–v_O(+3) | of P_Si–v_O(+2). Brackets mark a point that the curve leaves out, as one charge's electrons are changing their state there or before it, and a dash one that wasn't obtained.", "points": ["-0.98 | -3.95 | 2.590 | –", "-0.73 | -2.95 | 1.407 | –", "-0.49 | -2.00 | 0.621 | (2.155)", "-0.26 | -1.05 | 0.161 | (2.369)", "0.00 | 0.00 | 0.000 | (2.998)", "0.20 | 0.81 | 0.085 | 2.348", "0.40 | 1.62 | 0.330 | 1.415", "0.60 | 2.43 | 0.729 | 0.665", "0.80 | 3.24 | 1.274 | 0.173", "1.00 | 4.05 | (1.877) | 0.000", "1.18 | 4.78 | (2.419) | 0.147", "1.36 | 5.52 | (2.998) | 0.595", "1.79 | 7.25 | – | 2.523"]}, "host_crystal": {"primitive_cell_Å": ["4.9192 0.0000 0.0000", "-2.4596 4.2602 0.0000", "0.0000 0.0000 5.4160"], "supercell_matrix": [[-2, 1, 0], [-2, -3, 0], [2, 1, 2]], "nearest_image_Å": 13, "means_over_directions_in_r²SCAN": {"optical_permittivity": 2.4, "static_permittivity": 4.5, "mean_longitudinal_optical_phonon_meV": 124}, "masses_of_one_band_and_valley_in_HSE06": {"electron": {"density_of_states": 0.49, "harmonic_mean": 0.49}, "hole": {"density_of_states": 4.2, "harmonic_mean": 3.0}}}, "notes_on_the_results": {"notes_with_values_in_HSE06_unless_they_name_another_method": ["This P_Si–v_O(+3) lies 0.65 eV above the lowest that was found at that charge, and so is metastable. The level between the two charges' lowest states is at 1.01 eV from the valence band's edge.", "At the other charge's structure P_Si–v_O(+3) has a lower electronic state than the one whose values are given: by 0.34 eV in r²SCAN (net spin 0 μB).", "In the search for starts this pair at +3 lay above its separated parts at every Fermi level, so there it isn't bound, and would last only while they can't move.", "In HSE06, DD-r²SCAN, HISS and r²SCAN the charge correction of P_Si–v_O(+3) is large or fits poorly, so the level is less sure.", "In HSE06, DD-r²SCAN, HISS and r²SCAN the carrier changes its orbital on the defect between the minima. The curves keep to one orbital, so barriers beyond that change are less sure.", "In r²SCAN the level lies outside the gap, so one of the two charges would give up its carrier to a band.", "In r²SCAN the relaxation energy of P_Si–v_O(+3) is from a calculated point that the curves leave out, where the carrier has partly spread. The extended curve passes above it, at 2.28 eV, since the spreading lowers that point and the extension can overshoot.", "A level that involves a strongly relaxed state can depend on the cell. "]}, "run_times": ["HSE06 relaxation and search for lower electronic states in our DFT code, 4 runs (143 atoms): 17 to 23 s each on one H200.", "HSE06 in our DFT code: both charges' relaxations, the points of both curves, and the searches for lower electronic states (143 atoms): 183 s on one H200.", "HSE06 relaxation of the perfect supercell, and band edges in the primitive cell, in our DFT code (144 atoms): 15 s on one H200.", "HSE06 electron–phonon couplings with the band edges in our DFT code (143 atoms): 67 s on one H200.", "DD-r²SCAN in our DFT code: both charges' relaxations, the points of both curves, and the searches for lower electronic states (143 atoms): 201 s on one H200.", "DD-r²SCAN relaxation of the perfect supercell, and band edges in the primitive cell, in our DFT code (144 atoms): 14 s on one H200.", "HISS in our DFT code: both charges' relaxations, the points of both curves, and the searches for lower electronic states (143 atoms): 200 s on one H200.", "HISS relaxation of the perfect supercell, and band edges in the primitive cell, in our DFT code (144 atoms): 24 s on one H200.", "r²SCAN in our DFT code: both charges' relaxations, the points of both curves, and the searches for lower electronic states (143 atoms): 931 s on 32 vCPUs (Intel Xeon).", "r²SCAN relaxation of the perfect supercell, and band edges in the primitive cell, in our DFT code (144 atoms): 10 s on 32 vCPUs (AMD EPYC)."]}